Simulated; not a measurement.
{"formula": "Ba3Ge2B6O16", "space_group": "P-1", "property": "electronic permittivity and Born charges", "method": {"name": "HSE06 perturbation theory, with the ions held, on the structure from r²SCAN", "program": "dft", "known_error": "In our tests of HSE06 on 19 crystals without moments, the electronic permittivity was typically 2% from the measured one, and at worst 35% too low."}, "notes": ["The indices and the reflectance, at normal incidence, hold well below the gap and above the vibrations, and the polarisability is by Clausius and Mossotti's relation. A single permittivity is a mean over directions, and the single index and the reflectance follow from the mean electronic permittivity. The principal indices are listed lowest first, and the birefringence is their spread.", "Tensors have x along a and y in the plane of a and b, and a Born tensor is that of the atom at its site's listed position, with a row for each direction of the field. An element's sites are numbered in the structure's order.", "The structure's stability wasn't tested in HSE06.", "The remaining notes are on the crystal's structure and ground state.", "The gap in r²SCAN is typically 20 to 30% too narrow, by our tests."], "values": {"electronic_permittivity": 2.9, "refractive_index": 1.7, "principal_refractive_indices": [1.675, 1.715, 1.716], "birefringence": 0.041, "reflectance_below_the_gap": 0.067, "electronic_polarisability_Å3_per_formula_unit": 29.7, "electronic_permittivity_tensor": [[2.93, -0.04, 0], [-0.04, 2.82, 0.01], [0, 0.01, 2.94]], "born_charges_e": [{"site": "Ba1", "mean": 2.71, "tensor": [[2.91, 0.02, 0.01], [0.02, 2.68, 0.16], [0.03, 0.21, 2.55]]}, {"site": "Ba2", "mean": 2.75, "tensor": [[2.58, -0.06, -0.02], [-0.01, 2.98, -0.12], [0, -0.13, 2.7]]}, {"site": "Ge", "mean": 3.19, "tensor": [[3.42, -0.3, 0.02], [-0.2, 2.89, 0.13], [0.1, 0.15, 3.27]]}, {"site": "B1", "mean": 2.55, "tensor": [[2.93, 0.12, -0.04], [0.09, 2.18, 0.25], [-0.05, 0.13, 2.56]]}, {"site": "B2", "mean": 2.18, "tensor": [[2.75, -0.37, -0.05], [-0.51, 1.0, -0.24], [0.06, -0.38, 2.77]]}, {"site": "B3", "mean": 2.45, "tensor": [[2.21, 0.09, 0.17], [-0.27, 2.47, 0.06], [-0.16, 0.27, 2.68]]}, {"site": "O1", "mean": -1.89, "tensor": [[-2.69, 0.2, 0.57], [0.18, -1.46, -0.16], [0.53, -0.17, -1.52]]}, {"site": "O2", "mean": -1.88, "tensor": [[-2.32, 0.13, 0.17], [0.27, -1.64, 0.03], [0.09, 0.07, -1.68]]}, {"site": "O3", "mean": -1.77, "tensor": [[-1.55, 0.38, 0.07], [0.49, -1.54, -0.49], [0.21, -0.53, -2.24]]}, {"site": "O4", "mean": -1.76, "tensor": [[-1.86, 0.21, -0.27], [0.38, -1.72, 0.31], [-0.33, 0.23, -1.7]]}, {"site": "O5", "mean": -1.78, "tensor": [[-1.56, -0.45, -0.15], [-0.37, -2.26, 0.11], [-0.17, 0.06, -1.52]]}, {"site": "O6", "mean": -1.81, "tensor": [[-1.57, 0.03, 0.48], [0.02, -1.56, -0.35], [0.48, -0.34, -2.3]]}, {"site": "O7", "mean": -1.82, "tensor": [[-1.64, 0.2, -0.44], [0.24, -1.36, 0.45], [-0.38, 0.48, -2.47]]}, {"site": "O8", "mean": -1.76, "tensor": [[-2.15, -0.2, -0.51], [-0.3, -1.32, -0.04], [-0.4, 0.05, -1.82]]}]}, "structure": {"cell": {"a": 5.107, "b": 7.649, "c": 8.636, "alpha": 77.4, "beta": 77.34, "gamma": 88.23}, "sites": [["Ba", "1a", 0, 0, 0], ["Ba", "2i", 0.1185, 0.5788, 0.7406], ["Ge", "2i", 0.2708, 0.1696, 0.558], ["B", "2i", 0.3093, 0.7559, 0.2948], ["B", "2i", 0.4604, 0.3044, 0.9729], ["B", "2i", 0.4702, 0.0918, 0.2464], ["O", "2i", 0.0178, 0.7178, 0.3717], ["O", "2i", 0.1944, 0.3221, 0.9956], ["O", "2i", 0.2673, 0.1765, 0.3556], ["O", "2i", 0.2899, 0.9555, 0.6783], ["O", "2i", 0.3668, 0.9392, 0.2034], ["O", "2i", 0.3707, 0.6333, 0.1805], ["O", "2i", 0.4129, 0.7749, 0.9027], ["O", "2i", 0.4604, 0.7031, 0.4261]], "relaxed_in": "r²SCAN", "starting_structure": "a measured one from the Crystallography Open Database"}, "ground_state": {"method": "r²SCAN", "program": "dft", "energy_above_hull_meV_per_atom": 0, "magnetic_order": "none"}, "run_times": {"this_property": ["HSE06 single point (27 atoms, 12 k-points): 21 s on 16 vCPUs (AMD EPYC).", "HSE06 DFPT permittivity and Born charges with their ground state (27 atoms, 12 k-points): 8.0 min on 16 vCPUs (AMD EPYC).", "Together these used 2.2 vCPU-hours."]}}